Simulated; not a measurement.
{"formula": "ZrNb2W", "space_group": "P4/mmm", "property": "relaxed structure and formation energy", "method": {"name": "r²SCAN", "program": "dft", "known_error": "On alloys and other crystals with few anions or none in our tests, it missed measured formation enthalpies by 0.05 eV per atom and volumes by 1.5% on average. Its competing phases and elements may have used any of our builds. Put on one zero, their energies agreed within 0.13 meV per atom in nine of ten, but about one magnetic run in fifty ended in another state."}, "notes": ["A learned potential took the relaxation's first steps, and DFT finished it. No distortion of lower symmetry was looked for, except any that an order of spins or orbitals brings, so the crystal may be unstable against one.", "The values with spin–orbit coupling rest on a further run, with no atom moved. All the others leave it out.", "The hull is built from a list of measured and predicted phases of these elements, in the same method. Most of those were relaxed by a learned potential and then loosely by DFT, which in a few left the potential's cell as it was.", "In our tests the cohesive energies of 22 transition metals missed by 0.4 eV per atom on average, and a compound carries its elements' errors in proportion.", "The states at the Fermi level are averaged over about 0.1 eV.", "The formation energy is relative to ω-Zr (lower in r²SCAN than its usual form), bcc Nb and bcc W.", "Our list of phases has no other structure of this formula, so none was compared."], "structure": {"cell": {"a": 3.265, "c": 6.968}, "sites": [["Zr", "1a", 0, 0, 0], ["Nb", "2h", 0.5, 0.5, 0.2768], ["W", "1b", 0, 0, 0.5]], "relaxed_in": "r²SCAN", "before_relaxation": {"source": "a calculated one from the Alexandria database", "space_group": "P4/mmm", "cell": {"a": 3.279, "c": 6.97}, "sites": [["Zr", "1a", 0, 0, 0], ["Nb", "2h", 0.5, 0.5, 0.2747], ["W", "1b", 0, 0, 0.5]]}}, "values": {"formation_energy_eV_per_atom": 0.067, "energy_above_hull_meV_per_atom": 118, "cohesive_energy_eV_per_atom": 6.56, "band_gap_eV": 0.0, "states_at_fermi_level_per_eV_per_atom": 1.36, "unenhanced_sommerfeld_coefficient_mJ_per_K2_per_mol_of_atoms": 3.2, "density_g_per_cm3": 10.3, "volume_Å3_per_atom": 18.57, "magnetic_order": "none", "formation_energy_with_spin_orbit_eV_per_atom": 0.075, "band_gap_with_spin_orbit_eV": 0.0, "states_at_fermi_level_with_spin_orbit_per_eV_per_atom": 1.3, "dimensions_of_bonding": 3, "is_polar": false, "nearest_neighbours_Å": {"Nb–W": 2.78, "Zr–Nb": 3.01}, "neighbours": {"Zr": "8 Nb at 3.01 Å, 4 Zr at 3.26 Å and 2 W at 3.48 Å", "Nb": "4 W at 2.78 Å, 4 Zr at 3.01 Å and 5 Nb (1 at 3.11 and 4 at 3.26 Å)", "W": "8 Nb at 2.78 Å, 4 W at 3.26 Å and 2 Zr at 3.48 Å"}, "lowest_mixture_of_other_formulas": [{"formula": "Nb", "share_of_atoms": 0.5}, {"formula": "ZrW2", "space_group": "Fd-3m", "share_of_atoms": 0.375, "formation_energy_eV_per_atom": -0.135, "structure_is_from": "the Materials Project"}, {"formula": "Zr", "share_of_atoms": 0.125}], "energy_above_that_mixture_meV_per_atom": 118}, "notes_on_the_results": {"notes": ["No lower state came from starting with parallel or opposed spins."]}, "run_times": {"relaxation_and_ground_state": ["The learned potential PET-MAD, first guess at the structure, which DFT may not use (4 atoms): 12 s on 4 vCPUs (Intel Xeon).", "r²SCAN single point, 17 runs: from 5 s (4 atoms, 432 k-points, light settings) to 20 s (8 atoms, 256 k-points, spin-polarised, light settings) on 4 vCPUs, summing to 2.5 min.", "r²SCAN relaxation (4 atoms, 486 k-points, 5 steps): 12 s on 4 vCPUs (AMD EPYC).", "r²SCAN relaxation (4 atoms, 2,800 k-points, 5 steps): 11 s on 16 vCPUs (AMD EPYC).", "r²SCAN single point with band energies (4 atoms, 576 k-points, bands at 270 k-points): 13 s on 4 vCPUs (AMD EPYC).", "r²SCAN single point with density of states (4 atoms, 2,000 k-points): 10 s on 4 vCPUs (AMD EPYC).", "r²SCAN+SOC single point with density of states (4 atoms, 2,000 k-points): 18 s on 16 vCPUs (AMD EPYC).", "Together these used 21 vCPU-minutes."]}}